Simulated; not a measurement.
{"formula": "V6NiGa", "space_group": "Pm-3", "property": "orbital make-up of the electronic states", "method": {"name": "r²SCAN, with Löwdin's projections of the states", "program": "our DFT code", "known_error": "In our tests on 61 crystals, our DFT code and VASP agreed within 0.05 eV on a centre and 1 point on a share nine times in ten, but another choice of orbitals often changes a share by 10 to 60% of itself, and typically moves a centre by 0.1 eV, or by 0.3 for an early metal's d and 0.7 for a metal's p."}, "notes": ["Our DFT code projects the states on free atoms' orbitals, made orthogonal by Löwdin's method, and our own script averages over energy, so counts and shares are approximate.", "A shell's centre is the mean energy of the middle 80% of its filled states, over all its element's atoms, and its marks are the means around their 10% and 90% points. Its count includes its share of the bonds, so a formally empty shell has one too.", "Energies are from the Fermi level, and states are counted down to −12 eV, or −17 for V 3d, Ga 4s and Ga 4p. A shell may have gaps between its marks, so its centre is a mean and needn't be a level. Weight in a distant band can pull a mark far out, and the centre too.", "Densities of states are of both spins, and are converged to about 5%, except beside narrow peaks and in dips. Those at the Fermi level are averaged over about 0.1 eV, so beside a steep edge they take in its tail.", "The rest of the states lies in shells that aren't named, such as most elements' outer s, or in no orbital, as between the atoms. Most metals' empty p shells aren't projected on, so their neighbours' counts and shares take in part of that weight."], "caution": "The crystal's structure or ground state is in some doubt; see the notes after the results.", "values": {"filled_shells": {"V 3d": {"electrons_per_atom": 4.0, "centre_eV": -1.67, "lower_mark_eV": -3.6, "upper_mark_eV": -0.3}, "Ni 3d": {"electrons_per_atom": 8.7, "centre_eV": -2.67, "lower_mark_eV": -3.6, "upper_mark_eV": -1.2}, "Ga 4s": {"electrons_per_atom": 1.2, "centre_eV": -7.55, "lower_mark_eV": -8.5, "upper_mark_eV": -4.2}, "Ga 4p": {"electrons_per_atom": 2.7, "centre_eV": -3.14, "lower_mark_eV": -5.1, "upper_mark_eV": -1.3}}, "states_at_the_fermi_level_per_eV_per_atom": 1.05, "mean_states_per_eV_per_atom_in_ranges_from_the_fermi_level": {"−1.5 to 0 eV": 1.21, "−0.3 to 0 eV": 1.2, "0 to 0.3 eV": 1.09, "0 to 1.5 eV": 0.92}, "shares_at_the_fermi_level_percent": {"V 3d": 82, "Ni 3d": 7, "Ga 4p": 2, "the rest": 9}, "states_at_the_fermi_level_per_eV_per_atom_of_its_element": {"V 3d": 1.15, "Ni 3d": 0.56, "Ga 4s": 0.026, "Ga 4p": 0.19}}, "structure": {"cell": {"a": 4.696}, "sites": [["V", "6f", 0.2428, 0, 0.5], ["Ni", "1a", 0, 0, 0], ["Ga", "1b", 0.5, 0.5, 0.5]], "relaxed_in": "r²SCAN", "starting_structure": "a calculated one from the Open Quantum Materials Database"}, "ground_state": {"method": "r²SCAN", "program": "our DFT code", "energy_above_hull_meV_per_atom": 35, "magnetic_order": "ferromagnetic"}, "notes_on_the_results": {"notes": ["Within 1.5 eV of the Fermi level the density of states, per eV and atom and averaged over about 0.1 eV, is highest (1.71) at −1.30 eV. Within 1.5 eV of the Fermi level it is lowest (0.63) at +1.00 eV.", "The remaining notes are on the crystal's structure and ground state.", "DFT often gives a metal weak moments that the real one lacks, so this one's may not be real."]}, "run_times": {"this_property": ["Our DFT code, r²SCAN single point with density of states (8 atoms, 8×8×8 k-mesh, 14×14×14 k-mesh for the density of states, spin-polarised): 20 s on 16 vCPUs (AMD EPYC)."]}}